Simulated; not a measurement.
{"material": "amorphous SiO₂/largely crystalline HfO₂ with an oxide layer of 50% Be and 50% Y", "family": "dipole layers between amorphous silica and largely crystalline hafnia", "design": {"dopant": "Be", "codopant": "Y", "share": 50}, "added_cations_1e14_per_cm2": {"Be": 3.63, "Y": 3.63}, "method": "Learned potentials made this structure. NEP89 quenched the two films, and PET-MAD relaxed them, and then, with every mass set to 25 u, melted the middle of the stack at 5000 K, held it at 3200 K for 4.5 ps, cooled it to 1400 K in 9 ps and then to 100 K, and relaxed it. r²SCAN at 500 eV (PAW, Γ point, dipole correction) then relaxed it for up to 12 steps, towards 0.12 eV/Å. Atoms tagged 0 stayed where the potentials put them, and those tagged 2 moved as one body. The undoped stacks' and crystalline oxides' values were calculated beforehand in the DFT code, with the same PAW files. A threshold shift is the vacuum step of a blank, which is the same stack with a layer of HfO₂, less this stack's.", "check_against_measurements": "This method missed its check: for six elements, differences between mean shifts were 0.32 V off, where 0.25 was allowed and predicting no change gives 0.44. That supports a large change's direction, and not its size. The other quantities are unchecked. No measured shift was compared for Be. Measured with Y alone, in other stacks: −0.14 V for 0.1 nm of its oxide, and −0.22 V for 0.7 nm (Zheng et al., IEEE Transactions on Electron Devices, 2022).", "limits": "There is no silicon channel, gate metal or fixed charge, and the layer was put at the interface by hand. The potentials have no explicit long-range electrostatics. PET-MAD's energies favour large dipoles more than r²SCAN's do, so it probably exaggerates differences between layers. The slab's free faces can set its gap. The melt's height is fixed by an assumed volume for each oxide, which the added thickness mostly repeats.", "note": "This is one small glass. Its step scatters from glass to glass by 0.6 to 1.2 V, depending on the layer, so only the mean of many is a prediction. A state's shares are as the DFT code divides it among the atoms, and another division would give other shares.", "zero_of_the_shifts": "The blank only adds HfO₂ to HfO₂, which should shift nothing, yet its vacuum step lies 0.26 ± 0.05 V from that of the stack with no layer, for an unknown cause. So the zero of these shifts is unsure by about that much, and those from the blank were mostly more negative than the measured ones. This layer's mean shift is negative from the blank and positive from the stack with no layer, so the calculation doesn't show which way it moves a threshold.", "threshold_shift_of_all_cells_V": {"mean": -0.148, "standard_error": 0.07, "cells": 128, "mean_from_the_stack_with_no_layer": 0.117}, "r2SCAN": {"vacuum_step_hafnia_less_silica_eV": -2.396, "slab_gap_eV": 3.263, "highest_filled_state_shares": {"Si": 0.04, "O": 0.95, "Hf": 0.0, "Y": 0.01, "Be": 0.0}, "lowest_empty_state_shares": {"Si": 0.0, "O": 0.39, "Hf": 0.61, "Y": 0.0, "Be": 0.0}, "threshold_shift_V": 1.545, "largest_force_left_eV_per_angstrom": 0.116, "dopants": {"Be": {"effective_coordination_number": 3.45, "oxygen_bond_angstrom": 1.613, "share_of_its_oxygens_on_Si": 0.47, "share_of_its_oxygens_on_Hf": 0.6}, "Y": {"effective_coordination_number": 5.01, "oxygen_bond_angstrom": 2.228, "share_of_its_oxygens_on_Si": 0.53, "share_of_its_oxygens_on_Hf": 0.58}}, "Si_O_Si_bridges": 41, "oxygens_on_one_Si": 14, "O_O_bonds": 0}, "structure_from_the_learned_potentials": {"cell_angstrom": [10.5, 10.5, 29.0], "elements": "Si O Si O O O O O O Si O O O O Si Si O Si O Si O O O O Si O Si Si O O Si O O Si Si Si O O O Si O Si O O O Si Si Si Si O O O O O O O O O O O Si Si O O Si O O Si O O O O O O O Hf Hf O O Hf O O O Hf O O Hf O Hf O O Hf O Hf O O Hf Hf O O Hf O O Hf O O O O Hf Hf Hf O O O O O Hf O Hf O O O O O O O O Hf Hf O O O Hf Hf Hf O O O O O O Hf Hf O O O O O O O Y Be Be Y Y Be O Be O O Y O", "tags": "000101000011010100011110011110011111011001010010000110010001110111100011112121111121212121212111112212112121222211122122222112111221221212221222111111111111111111", "positions_angstrom": [[9.522, 5.212, 6.72], [1.116, 10.161, 7.93], [8.882, 2.516, 6.713], [6.781, 9.67, 10.603], [2.77, 6.05, 5.888], [7.586, 3.352, 12.918], [8.828, 3.955, 5.936], [6.67, 3.954, 9.286], [2.35, 8.626, 6.005], [1.227, 9.735, 6.341], [4.618, 9.815, 12.314], [10.322, 5.061, 12.734], [7.623, 1.512, 6.446], [4.64, 8.149, 10.505], [9.323, 7.994, 6.66], [3.212, 4.433, 9.47], [2.025, 3.406, 5.625], [4.542, 7.228, 9.171], [2.175, 1.933, 7.676], [5.688, 8.948, 11.554], [1.378, 8.519, 10.116], [0.43, 1.802, 9.486], [0.548, 2.7, 11.867], [5.944, 7.46, 8.352], [6.15, 8.318, 6.972], [8.346, 1.194, 11.058], [7.759, 7.827, 13.647], [10.392, 8.139, 9.723], [2.679, 0.54, 9.983], [8.635, 5.38, 8.088], [1.447, 2.0, 6.218], [7.098, 0.887, 13.408], [6.0, 2.16, 11.219], [8.268, 0.33, 14.398], [0.872, 3.884, 12.958], [0.353, 3.194, 10.271], [1.71, 0.561, 5.498], [4.18, 3.186, 9.792], [2.522, 8.481, 17.408], [3.375, 7.465, 6.456], [9.518, 6.581, 5.877], [7.31, 1.94, 12.16], [7.717, 8.217, 6.552], [4.066, 5.782, 9.85], [3.365, 7.484, 8.081], [2.111, 4.739, 6.601], [10.377, 6.633, 12.227], [8.258, 4.146, 9.063], [6.875, 0.624, 7.612], [3.033, 4.495, 7.897], [9.944, 7.774, 8.166], [8.148, 9.229, 14.339], [9.437, 4.035, 10.251], [5.924, 9.937, 7.064], [8.842, 2.826, 8.311], [9.419, 9.336, 10.332], [4.935, 7.755, 6.001], [0.576, 4.932, 7.1], [10.242, 9.147, 5.971], [10.066, 6.803, 10.653], [8.179, 10.329, 10.114], [5.698, 2.673, 9.721], [5.98, 1.523, 8.605], [9.13, 7.28, 13.013], [2.433, 0.482, 14.686], [0.776, 2.926, 14.239], [7.315, 6.793, 14.842], [1.67, 0.915, 8.828], [10.326, 1.927, 6.341], [8.086, 10.448, 8.457], [1.699, 4.163, 10.104], [1.358, 7.113, 12.731], [3.376, 1.834, 14.744], [4.914, 8.84, 19.123], [1.417, 4.593, 23.498], [1.41, 10.168, 17.941], [8.422, 6.038, 21.968], [1.373, 0.55, 15.95], [8.345, 8.936, 19.62], [10.16, 7.75, 19.325], [8.405, 1.337, 19.712], [6.392, 0.558, 18.132], [6.665, 2.202, 21.492], [10.343, 2.275, 19.437], [1.411, 2.149, 23.435], [4.976, 4.317, 15.864], [3.166, 3.445, 23.074], [1.447, 6.336, 19.832], [6.667, 3.452, 23.078], [8.54, 4.164, 15.971], [4.92, 9.843, 23.494], [3.143, 2.061, 19.396], [10.164, 7.445, 21.477], [3.163, 7.62, 19.271], [4.584, 3.316, 18.808], [9.644, 1.05, 13.93], [8.339, 10.191, 17.885], [3.376, 7.851, 15.738], [6.67, 10.172, 21.681], [8.423, 9.85, 23.492], [6.525, 2.139, 19.349], [3.17, 4.916, 21.682], [1.61, 3.388, 19.457], [6.727, 7.703, 19.231], [10.167, 10.171, 21.671], [1.368, 0.902, 19.797], [3.165, 2.195, 21.486], [7.316, 8.566, 17.333], [4.92, 0.786, 21.972], [10.17, 8.699, 23.06], [1.418, 0.783, 21.959], [10.159, 2.199, 21.48], [1.658, 0.499, 13.214], [6.731, 6.235, 17.497], [9.891, 3.705, 18.152], [8.418, 2.157, 23.444], [4.92, 6.034, 21.971], [2.787, 6.119, 14.886], [3.172, 8.697, 23.064], [6.68, 7.45, 21.486], [3.174, 7.443, 21.482], [3.172, 10.168, 21.674], [4.914, 4.595, 23.502], [1.471, 8.817, 19.576], [5.194, 7.699, 16.024], [1.42, 7.402, 23.43], [7.016, 3.871, 18.503], [8.503, 5.129, 17.804], [5.102, 5.03, 17.913], [8.43, 7.406, 23.443], [6.669, 4.923, 21.689], [3.124, 9.516, 14.726], [8.418, 0.79, 21.966], [1.419, 6.029, 21.964], [3.12, 3.764, 15.092], [4.913, 2.152, 23.448], [10.113, 6.38, 17.773], [4.925, 7.403, 23.44], [8.419, 4.6, 23.499], [10.169, 4.916, 21.678], [5.069, 6.265, 19.711], [6.675, 8.7, 23.07], [10.166, 3.446, 23.07], [1.421, 9.843, 23.485], [10.133, 9.096, 17.774], [2.373, 4.508, 13.115], [3.36, 0.509, 18.119], [1.902, 3.589, 16.544], [6.564, 7.936, 12.536], [8.362, 6.29, 19.71], [10.104, 2.273, 15.979], [2.203, 6.078, 13.481], [4.882, 10.406, 18.667], [2.596, 9.603, 11.526], [1.343, 5.033, 18.064], [6.676, 7.487, 16.3], [10.219, 1.073, 17.847], [0.441, 1.475, 13.199], [8.29, 0.736, 15.994], [4.885, 1.002, 19.968], [7.015, 4.557, 14.608], [3.349, 6.059, 17.8]]}, "structure_after_r2SCAN": {"cell_angstrom": [10.5, 10.5, 29.0], "elements": "Si O Si O O O O O O Si O O O O Si Si O Si O Si O O O O Si O Si Si O O Si O O Si Si Si O O O Si O Si O O O Si Si Si Si O O O O O O O O O O O Si Si O O Si O O Si O O O O O O O Hf Hf O O Hf O O O Hf O O Hf O Hf O O Hf O Hf O O Hf Hf O O Hf O O Hf O O O O Hf Hf Hf O O O O O Hf O Hf O O O O O O O O Hf Hf O O O Hf Hf Hf O O O O O O Hf Hf O O O O O O O Y Be Be Y Y Be O Be O O Y O", "tags": "000101000011010100011110011110011111011001010010000110010001110111100011112121111121212121212111112212112121222211122122222112111221221212221222111111111111111111", "positions_angstrom": [[9.522, 5.212, 6.72], [1.116, 10.161, 7.93], [8.882, 2.516, 6.713], [6.823, 9.649, 10.575], [2.77, 6.05, 5.888], [7.662, 3.39, 12.748], [8.828, 3.955, 5.936], [6.67, 3.954, 9.286], [2.35, 8.626, 6.005], [1.227, 9.735, 6.341], [4.685, 9.836, 12.279], [10.329, 5.113, 12.738], [7.623, 1.512, 6.446], [4.648, 8.152, 10.495], [9.323, 7.994, 6.66], [3.202, 4.439, 9.466], [2.025, 3.406, 5.625], [4.542, 7.228, 9.171], [2.175, 1.933, 7.676], [5.726, 8.942, 11.516], [1.42, 8.499, 10.077], [0.423, 1.793, 9.474], [0.494, 2.72, 11.826], [5.944, 7.46, 8.352], [6.15, 8.318, 6.972], [8.354, 1.189, 11.014], [7.816, 7.854, 13.55], [10.424, 8.142, 9.701], [2.699, 0.553, 9.968], [8.635, 5.38, 8.088], [1.447, 2.0, 6.218], [7.075, 0.968, 13.368], [5.982, 2.154, 11.192], [8.263, 0.367, 14.294], [0.862, 3.908, 12.892], [0.339, 3.2, 10.228], [1.71, 0.561, 5.498], [4.169, 3.193, 9.786], [2.585, 8.39, 17.173], [3.375, 7.465, 6.456], [9.518, 6.581, 5.877], [7.322, 1.956, 12.079], [7.717, 8.217, 6.552], [4.059, 5.788, 9.859], [3.365, 7.484, 8.081], [2.111, 4.739, 6.601], [10.44, 6.669, 12.182], [8.258, 4.146, 9.063], [6.875, 0.624, 7.612], [3.033, 4.495, 7.897], [9.944, 7.774, 8.166], [8.109, 9.273, 14.242], [9.432, 4.047, 10.241], [5.924, 9.937, 7.064], [8.842, 2.826, 8.311], [9.469, 9.346, 10.322], [4.935, 7.755, 6.001], [0.576, 4.932, 7.1], [10.242, 9.147, 5.971], [10.1, 6.797, 10.616], [8.214, 10.316, 10.092], [5.686, 2.68, 9.7], [5.98, 1.523, 8.605], [9.237, 7.407, 12.955], [2.468, 0.486, 14.492], [0.814, 2.948, 14.168], [7.414, 6.788, 14.727], [1.67, 0.915, 8.828], [10.326, 1.927, 6.341], [8.086, 10.448, 8.457], [1.682, 4.17, 10.085], [1.441, 7.109, 12.656], [3.447, 1.806, 14.51], [4.99, 8.754, 18.915], [1.492, 4.506, 23.262], [1.48, 10.092, 17.707], [8.497, 5.951, 21.732], [1.441, 0.547, 15.777], [8.428, 8.863, 19.449], [10.243, 7.67, 19.097], [8.477, 1.253, 19.481], [6.455, 0.461, 17.93], [6.74, 2.115, 21.256], [10.43, 2.204, 19.212], [1.485, 2.063, 23.199], [5.103, 4.267, 15.669], [3.241, 3.358, 22.838], [1.515, 6.256, 19.604], [6.742, 3.365, 22.842], [8.59, 4.117, 15.769], [4.995, 9.757, 23.258], [3.222, 1.969, 19.148], [10.239, 7.358, 21.241], [3.241, 7.55, 19.034], [4.693, 3.2, 18.583], [9.639, 1.067, 13.799], [8.424, 10.135, 17.729], [3.486, 7.849, 15.496], [6.745, 10.085, 21.445], [8.498, 9.763, 23.256], [6.581, 2.057, 19.117], [3.245, 4.829, 21.446], [1.694, 3.297, 19.211], [6.807, 7.626, 19.026], [10.242, 10.084, 21.435], [1.448, 0.821, 19.566], [3.24, 2.108, 21.25], [7.429, 8.488, 17.174], [4.995, 0.7, 21.736], [10.245, 8.612, 22.824], [1.493, 0.697, 21.724], [10.234, 2.112, 21.244], [1.643, 0.518, 13.059], [6.789, 6.17, 17.283], [9.971, 3.633, 17.919], [8.493, 2.07, 23.208], [4.995, 5.948, 21.735], [3.027, 6.075, 14.656], [3.246, 8.61, 22.828], [6.755, 7.363, 21.25], [3.249, 7.357, 21.246], [3.247, 10.081, 21.438], [4.989, 4.509, 23.266], [1.555, 8.737, 19.354], [5.291, 7.791, 15.852], [1.494, 7.315, 23.194], [7.107, 3.805, 18.312], [8.575, 5.065, 17.586], [5.187, 4.94, 17.715], [8.505, 7.319, 23.207], [6.744, 4.836, 21.453], [3.129, 9.503, 14.503], [8.493, 0.704, 21.73], [1.494, 5.943, 21.728], [3.257, 3.734, 14.872], [4.988, 2.066, 23.212], [10.188, 6.307, 17.548], [5.0, 7.316, 23.205], [8.494, 4.514, 23.263], [10.244, 4.83, 21.442], [5.163, 6.167, 19.506], [6.75, 8.613, 22.834], [10.24, 3.359, 22.834], [1.496, 9.757, 23.249], [10.204, 9.018, 17.565], [2.387, 4.488, 12.947], [3.446, 0.404, 17.894], [2.151, 3.545, 16.388], [6.602, 7.894, 12.461], [8.444, 6.206, 19.492], [10.114, 2.24, 15.836], [2.317, 6.049, 13.311], [4.962, 10.319, 18.444], [2.656, 9.584, 11.471], [1.433, 4.969, 17.837], [6.753, 7.457, 16.135], [10.29, 0.986, 17.657], [0.432, 1.495, 13.057], [8.326, 0.755, 15.886], [4.95, 0.903, 19.745], [7.08, 4.574, 14.408], [3.453, 5.987, 17.603]]}, "run_times": ["melt and quench of 2 cells with the learned potential PET-MAD, 64 runs (162 atoms): 2,547 to 5,842 s each on 4 vCPUs (AMD EPYC, Intel Xeon).", "r²SCAN relaxation, 128 runs (162 atoms): 96 to 943 s each on 16 vCPUs (AMD EPYC, Intel Xeon).", "HSE06 single point, 4 runs (162 atoms): 410 to 901 s each on 16 vCPUs (AMD EPYC, Intel Xeon)."]}